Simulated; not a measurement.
{"formula": "BaGa2SiO6", "space_group": "C2/c", "property": "spin–orbit splittings at the band edges", "method": {"name": "r²SCAN with spin–orbit coupling", "program": "dft", "known_error": "In our tests on 11 semiconductors with no atom heavier than tellurium, r²SCAN's split-off energies were typically 5% under the measured ones (in Carrier and Wei, arXiv:cond-mat/0403409), while its gaps are usually too narrow, and its spin splittings have had only one test against measurement (Sakano et al., arXiv:1205.3005)."}, "notes": ["The bands, and so the gap, were made self-consistent with spin–orbit coupling, with no atom moved.", "The crystal has an inversion, which with time reversal keeps every level twofold, so no band's spins are split.", "Coordinates of k are in the reciprocal axes of the conventional cell.", "The remaining notes are on the crystal's structure and ground state.", "The gap in r²SCAN is typically 20 to 30% too narrow, by our tests."], "structure": {"cell": {"a": 11.17, "b": 9.507, "c": 6.529, "beta": 122.03}, "sites": [["Ba", "4e", 0, 0.1897, 0.25], ["Ga", "8f", 0.2061, 0.44, 0.1369], ["Si", "4e", 0, 0.8074, 0.25], ["O", "8f", 0.0979, 0.2829, 0.9912], ["O", "8f", 0.1001, 0.0936, 0.6992], ["O", "8f", 0.1808, 0.4384, 0.3984]], "relaxed_in": "r²SCAN", "starting_structure": "a calculated one from the Alexandria database"}, "values": {"r²SCAN_gap_without_the_coupling_eV": 3.58, "r²SCAN_gap_with_the_coupling_eV": 3.58, "valence_top_at": "zone-boundary point k = (0, 1, 0)", "conduction_bottom_at": "Γ", "valence_spin_splitting_meV": 0, "valence_spin_splitting_coefficient_α_eV_Å": 0, "conduction_spin_splitting_meV": 0, "conduction_spin_splitting_coefficient_α_eV_Å": 0}, "ground_state": {"method": "r²SCAN", "program": "dft", "energy_above_hull_meV_per_atom": 75, "magnetic_order": "none"}, "notes_on_the_results": {"notes": ["Without the coupling, neither edge is a threefold level that lies clear of the other bands, so no split-off energy is given."]}, "run_times": {"this_property": ["r²SCAN+SOC single point with band energies (20 atoms, 32 k-points, with a search for the band edges over many further k-points): 18 s on 16 vCPUs (AMD EPYC)."]}}